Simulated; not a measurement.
{"what": "Modifying a surface, as before an etch: added HF, on a rearranged form of amorphous SiO₂ with OH", "coverage": "1 HF molecule in the cell, which is 0.7 per nm²", "series": "The coverage changes, through 1, 2, 4, 6 and 8 in the cell.", "method": "Plane-wave PAW DFT in our DFT code, with a smooth cutoff centred on 570 eV, a Γ-centred 2×2 mesh, a dipole correction, and Gaussian smearing of 0.02 eV, extrapolated to zero. Slabs and gases were relaxed in r²SCAN+rVV10. RPBE, rev-vdW-DF2 and HSE06 are single points on the r²SCAN+rVV10 structures and lattice, and of those only rev-vdW-DF2 has dispersion. The cell keeps the untreated lattice, so a modified layer can be strained. Energies have no zero-point, thermal or spin–orbit terms, and none is a barrier. Each slab's energy had a search for lower electronic states, spin-polarised ones included (a lighter one in HSE06). Each gas is the lowest of a few shapes, in each functional's own lowest spin, which needn't be the measured ground state.", "starting_surface": "H₁₂O₆₀Si₂₉, over 145.1 Å². The slab was cut from a glass that the learned potential PET-MAD-S 1.6 quenched from the melt, and that r²SCAN+rVV10 relaxed to zero stress. Its lower part is held, and the cut bonds there are capped with H or OH. That potential chose which silanols to condense, and annealed the top, and r²SCAN+rVV10 then chose among several forms. This is one patch of 1.5 nm² of one glass, whose sites differ from each other and from other patches'. It has strained small rings, and hollows about 5 Å deep. All that, and any count in its name, describes the surface as it was first made. A further search with nothing added, on learned potentials and then in DFT, found a rearranged form, which is the start here. Its energy against the first, in eV a cell, is -1.62 in r²SCAN+rVV10, -2.00 in RPBE and -1.62 in rev-vdW-DF2. Back bonds broken: 3 Si–O. New ones: 2 Si–O. Atoms other than H, N, O, S and halogens that lie over 1.2 Å from the first places that they best match: 4 Si (up to 2.2 Å). Its top, from which heights count, lies 0.6 Å above the first form's. A real surface needn't have this form.", "search": "Basin hopping with short anneals, on the learned potentials PET-MAD-XS and PET-MAD-S (1.6), which have no spin, tried 3,880 structures, with the added atoms on the surface, in its bonds and beneath it. The lowest from a search that began on the surface as it was first made was a start and a candidate too. The lowest structures at a neighbouring coverage (after a further search) and with other added elements were also tried here, first on a learned potential. The surface's own atoms could move, but none was added or lost. A structure didn't count if a molecule had come off (but for a hydride that hydrogen bonds hold), if two like added atoms had bonded, if one lay among the held atoms, or if it stood over 6 Å above the starting top. DFT calculated 17 of them and relaxed 15, with PET-MAD-S choosing the optimiser's steps. The lowest in this cell needn't be the real surface's form, nor one that it can reach.", "known_errors": "This surface's values haven't been checked against measurements. On elemental metals, r²SCAN+rVV10 overbound 14 measured adatoms by a mean 12% of their bonds (0.41 eV), and RPBE erred by 5%. Against nine measured enthalpies of reactions among main-group gases, the bare electronic energies were off by a mean 2% (0.16 eV) in r²SCAN+rVV10, 8% in RPBE, 5% in rev-vdW-DF2 and 2% in HSE06. Against four of tungsten's fluorides, which also lack spin–orbit coupling, r²SCAN+rVV10 overbound by a mean 7% (0.9 eV). Removal energies haven't been checked against measurements, and aren't etch rates. They can jump by several eV between coverages, with how well the hole heals. Of about 1,600 whose remaining atoms another calculation also reached, a fifth were over 10% lower with the rest in its lowest known form. RPBE's removal energies can be far below the others'. In one test each on Si, TiN and HfO₂, relaxing the slabs in RPBE at its own volume raised them by 1, 5 and 19% (up to 0.65 eV), which closed under a fifth of that difference. A second search, twice as hard and from another seed, ended over 0.05 eV a cell above or below the first in 3 of 78 plain overlayers, and in 33 of 76 rebuilt layers. Those 33 differed by a median 3% of the mean reaction energy (0.04 eV), and four by over 10%. On the same structures and one k-point, VASP differed from our DFT code by a mean 0.7% in both 173 reaction energies (0.01 eV) and 100 removal energies (0.03 eV). Lower structures can still have been missed. A rebuilt layer's shift of levels depends on the structure that its search ended in, which all the methods share. In 76 such layers a second search moved it by a mean 22% (0.24 eV) in r²SCAN+rVV10, and by up to 2 eV, with a change of sign. It moved 78 plain overlayers' shifts by a mean 4%, and seven of those by 0.05 to 0.5 eV.", "lowest_structure_in_r²SCAN+rVV10": "Back bonds broken in the cell: 2. Added atoms that lie beneath a neighbour, other than H on N, O or a halogen: 0. Atoms other than H, N, O, S and halogens that lie over 1.2 Å from the starting places that they best match: 1 Si (up to 2.2 Å). Still whole: 0 of the 1 HF. New bonds to the starting surface's terminal groups aren't counted, though those can take part.", "reaction_energies_eV (negative is downhill)": [{"reaction": "HF(g) → HF(surface, split or whole)", "mean_from_the_starting_surface": {"r²SCAN+rVV10": -1.2, "RPBE": -0.87, "rev-vdW-DF2": -1.09, "HSE06": -1.07}, "methods_on_its_sign": "they agree"}], "taking_off_an_atom": {"about": "The energy to take one atom of the surface into the gas, alone or with ligands from within 5 Å. PET-MAD-S ranked up to 12 unlike atoms that have enough within that reach, mostly with only their own and the nearest others, and DFT relaxed what the easiest of those left behind. That had no further search, so each value is an upper bound on its reaction's energy in this cell. A lone atom was taken from a modified site. Bonds and moves are net changes, since a like atom can drop into the hole. Only these products were tried.", "from_this_surface": [{"leaves_as": "H₂O(g)", "its_unpaired_electrons_in_r²SCAN+rVV10": 0, "energy_eV": {"r²SCAN+rVV10": 0.99, "RPBE": 0.74, "rev-vdW-DF2": 0.95, "HSE06": 0.87}, "methods_on_the_sign": "they agree", "bonds_cut": {"Si–O": 1, "O–H": 1}, "net_bonds_gained_by_the_rest": {"Si–O": 1}, "its_ligands": "It had 1 of its 2 ligands, and took 1 from other atoms.", "atoms_tried": 12, "largest_move_of_the_rest_Å": 1.26, "with_the_rest_in_its_lowest_known_form": {"about": "Another calculation reached a lower structure of the remaining atoms, as the surface with OH replaced by F (1 in the cell). Getting there from this one may take several hops, which weren't calculated.", "energy_eV": {"r²SCAN+rVV10": 0.82, "RPBE": 0.48, "rev-vdW-DF2": 0.75, "HSE06": 0.69}}}]}, "the_modified_layer": {"about": "All in r²SCAN+rVV10, as means over each group. For the surface's own atoms, two numbers are the values before and after the modification. Bonds are judged by distance. A back bond joins two of the starting surface's atoms, other than H and terminal groups, and counts as broken once it's 25% longer or another atom has gone into it. ICOHP (more negative for a stronger covalent bond, and not a bond energy) and the bond order ICOBI come from our DFT code's own, still provisional projection, and compare only between bonds of the same elements. Bader's charges are left out where their basins are in doubt. Löwdin's depend on the projection, and show only trends.", "added_atoms": [{"atoms": "1 F, bonded to 1 Si", "height_over_those_Å": 1.12, "Bader_charge_e": -0.87, "Löwdin_charge_e": -0.49, "F–Si": {"length_Å": 1.581, "ICOHP_eV": -8.88, "ICOBI": 0.66}}, {"atoms": "1 H, bonded to 1 O", "height_over_those_Å": 0.04, "Bader_charge_e": 0.64, "Löwdin_charge_e": 0.43, "H–O": {"length_Å": 0.972, "ICOHP_eV": -9.27, "ICOBI": 0.76}}], "lowest_and_highest_added_atom_over_the_starting_top_Å": [-1.47, -1.39], "mean_distance_to_the_nearest_like_added_atom_Å": {"H": 12.04, "F": 12.04}, "the_surface's_atoms": [{"atoms": "1 O, bonded to 1 H of the added atoms", "rise_Å": 0.7, "Bader_charge_e": [-1.69, -1.46], "change_of_Löwdin_charge_e": 0.08, "back_bonds_an_atom": {"before": 2.0, "kept": 1.0, "broken": 1.0}, "kept_back_bonds": {"to": "Si", "length_Å": [1.637, 1.628], "ICOHP_eV": [-8.69, -8.96], "ICOBI": [0.727, 0.773]}}, {"atoms": "1 Si, bonded to 1 F of the added atoms", "rise_Å": -0.28, "Bader_charge_e": [3.35, 3.37], "change_of_Löwdin_charge_e": 0.07, "back_bonds_an_atom": {"before": 3.0, "kept": 1.0, "broken": 2.0}, "kept_back_bonds": {"to": "O", "length_Å": [1.655, 1.631], "ICOHP_eV": [-8.39, -8.72], "ICOBI": [0.702, 0.721]}}], "broken_back_bonds_in_the_cell": 2}, "levels_eV": {"about": "The edges are the highest filled and lowest empty levels on the mesh, from the vacuum over the top face. The whole slab's are often states of its untreated back, so the upper half's take only levels with a third or more of their weight above about the starting slab's middle, and can jump by 1 eV or more as a level crosses that share. They are a thin slab's, which may be surface states, and aren't the bulk's ionisation energy or electron affinity.", "edges": {"r²SCAN+rVV10": {"before": {"whole_slab": [-8.07, -1.61], "upper_half": [-8.07, -1.61]}, "after": {"whole_slab": [-8.39, -1.97], "upper_half": [-8.39, -1.97]}}, "HSE06": {"before": {"whole_slab": [-9.01, -1.45], "upper_half": [-9.01, -1.45]}, "after": {"whole_slab": [-9.35, -1.77], "upper_half": [-9.35, -1.77]}}}, "rise_of_the_vacuum_level_over_the_held_atoms'_potential": {"r²SCAN+rVV10": 0.35, "RPBE": 0.33, "rev-vdW-DF2": 0.34, "HSE06": 0.36}}, "other_structures": {"others_that_r²SCAN+rVV10_relaxed_to_within_0.01_to_0.2_eV_a_cell": 6, "some_with_other_sites_or_bonds (which needn't be the next lowest)": [{"r²SCAN+rVV10_energy_above_this_one_eV_a_cell": 0.17, "added_atoms": "1 F bonded to 1 Si; 1 H bonded to 1 O. Broken bonds of the surface's own: 0."}]}, "structure": {"about": "Relaxed in r²SCAN+rVV10, in Cartesian Å, and without its 64 deepest atoms.", "cell": [[12.048, 0.0, 0.0], [-0.184, 12.041, 0.0], [0.0, 0.0, 30.0]], "added": ["H 7.72 3.42 11.76", "F 11.32 1.09 11.67"], "others": ["H 2.62 5.91 13.14", "O 2.75 6.80 12.83", "H 4.98 7.86 12.23", "O 7.15 2.63 11.72", "O 0.43 7.49 11.57", "O 7.50 6.50 11.54", "Si 2.04 7.30 11.47", "H 8.27 1.26 11.46", "O 5.30 8.25 11.40", "H 6.87 7.21 11.30", "O 9.20 4.65 11.16", "O 8.81 0.51 11.14", "O 2.72 8.73 11.12", "O 4.79 3.67 11.08", "O 4.45 10.73 10.78", "O 9.94 7.24 10.75", "H 9.86 4.16 10.65", "Si 8.75 6.13 10.62", "Si 5.97 2.67 10.60", "Si 4.19 9.14 10.60", "Si 10.28 0.69 10.55", "O 5.46 1.14 10.43", "H 4.25 4.12 10.42", "Si 11.45 7.55 10.30", "O 2.31 6.23 10.26", "O 10.54 11.32 9.92", "Si 4.63 11.91 9.69", "O 11.66 8.99 9.61", "O 10.42 1.90 9.46", "O 11.91 6.34 9.30", "O 6.57 3.18 9.18", "O 3.36 0.28 9.11", "O 8.36 6.00 9.04", "O 4.28 8.85 9.01", "Si 11.46 10.44 8.94", "Si 1.40 5.96 8.93", "O 0.80 11.23 8.71"]}, "beyond_DFT": {"method": "The RPA is exact exchange and the random-phase approximation's correlation on PBEsol's orbitals, in our DFT code, as single points without spin on the r²SCAN+rVV10 structures, and rSE adds renormalised single excitations. The slabs have one shifted k-point, or 2×2 where that needed a large correction, and 10 Å or more of vacuum, and the response a cutoff of 200 eV, with our DFT code's own corrections for the mesh and that cutoff. A 2×2 mesh moved three such energies by at most 2%, and six with large corrections by 1 to 22% (about 0.02 eV at most). 400 eV moved three on Si(100) by about 1%. These values haven't been checked against measurements.", "k_mesh": "1×1", "reaction": "HF(g) → HF(surface, split or whole)", "mean_from_the_starting_surface_eV": {"RPA": -1.08, "RPA+rSE": -1.15}}, "run_times": ["r²SCAN+rVV10 relaxation of the starting surface in our DFT code, with other functionals' single points, 2 runs (101 atoms): 621 to 780 s each on 16 vCPUs (AMD EPYC).", "r²SCAN+rVV10 relaxations of a gas in our DFT code, with other functionals' single points, 2 runs (2 to 3 atoms): 800 to 1,851 s each on 8 vCPUs (AMD EPYC).", "relaxations with the treatment undone, on the learned potential PET-MAD-S (1.6): 31 s on 16 vCPUs (AMD EPYC 9755).", "HSE06 single points in our DFT code, from r²SCAN+rVV10's states, 2 runs (101 to 103 atoms): 789 to 4,480 s each on 32 vCPUs (Intel Xeon).", "basin hopping on the learned potentials PET-MAD-XS and PET-MAD-S (1.6), 3 runs (103 atoms): 1,488 to 1,737 s each on 16 vCPUs (AMD EPYC).", "r²SCAN+rVV10 relaxations of a coverage's candidates in our DFT code, with other functionals' single points (103 atoms): 2,153 s on 16 vCPUs (AMD EPYC).", "relaxations with a learned potential, and not DFT, 2 runs (103 atoms): 1 to 4 s each on one shared H100.", "r²SCAN+rVV10 relaxations of the surfaces that products leave behind, in our DFT code, with other functionals' single points (100 atoms): 590 s on 16 vCPUs (AMD EPYC).", "the RPA on PBEsol's orbitals, in our DFT code, 2 runs (101 to 103 atoms): 69 to 70 s each on one H100.", "the RPA on PBEsol's orbitals, in our DFT code (2 atoms): 10 s on one H200."]}